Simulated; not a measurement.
{"material": "amorphous SiO₂/largely crystalline HfO₂ with an oxide layer of 50% Ba and 50% Ca", "family": "dipole layers between amorphous silica and largely crystalline hafnia", "design": {"dopant": "Ca", "codopant": "Ba", "share": 50}, "added_cations_1e14_per_cm2": {"Ba": 3.63, "Ca": 3.63}, "method": "Learned potentials made this structure. NEP89 quenched the two films, and PET-MAD relaxed them, and then, with every mass set to 25 u, melted the middle of the stack at 5000 K, held it at 3200 K for 4.5 ps, cooled it to 1400 K in 9 ps and then to 100 K, and relaxed it. r²SCAN at 500 eV (PAW, Γ point, dipole correction) then relaxed it for up to 12 steps, towards 0.12 eV/Å. Atoms tagged 0 stayed where the potentials put them, and those tagged 2 moved as one body. The undoped stacks' and crystalline oxides' values were calculated beforehand in the DFT code, with the same PAW files. A threshold shift is the vacuum step of a blank, which is the same stack with a layer of HfO₂, less this stack's.", "check_against_measurements": "This method missed its check: for six elements, differences between mean shifts were 0.32 V off, where 0.25 was allowed and predicting no change gives 0.44. That supports a large change's direction, and not its size. The other quantities are unchecked. No measured shift was compared for Ba. No measured shift was compared for Ca.", "limits": "There is no silicon channel, gate metal or fixed charge, and the layer was put at the interface by hand. The potentials have no explicit long-range electrostatics. PET-MAD's energies favour large dipoles more than r²SCAN's do, so it probably exaggerates differences between layers. The slab's free faces can set its gap. The melt's height is fixed by an assumed volume for each oxide, which the added thickness mostly repeats.", "note": "This is one small glass. Its step scatters from glass to glass by 0.6 to 1.2 V, depending on the layer, so only the mean of many is a prediction. A state's shares are as the DFT code divides it among the atoms, and another division would give other shares.", "zero_of_the_shifts": "The blank only adds HfO₂ to HfO₂, which should shift nothing, yet its vacuum step lies 0.26 ± 0.05 V from that of the stack with no layer, for an unknown cause. So the zero of these shifts is unsure by about that much, and those from the blank were mostly more negative than the measured ones.", "threshold_shift_of_all_cells_V": {"mean": -1.093, "standard_error": 0.077, "cells": 128, "mean_from_the_stack_with_no_layer": -0.828}, "r2SCAN": {"vacuum_step_hafnia_less_silica_eV": -0.386, "slab_gap_eV": 3.314, "highest_filled_state_shares": {"O": 0.95, "Si": 0.01, "Hf": 0.02, "Ca": 0.01, "Ba": 0.01}, "lowest_empty_state_shares": {"O": 0.56, "Si": 0.31, "Hf": 0.0, "Ca": 0.0, "Ba": 0.13}, "threshold_shift_V": -0.89, "largest_force_left_eV_per_angstrom": 0.114, "dopants": {"Ba": {"effective_coordination_number": 5.18, "oxygen_bond_angstrom": 2.675, "share_of_its_oxygens_on_Si": 0.79, "share_of_its_oxygens_on_Hf": 0.47}, "Ca": {"effective_coordination_number": 5.46, "oxygen_bond_angstrom": 2.351, "share_of_its_oxygens_on_Si": 0.45, "share_of_its_oxygens_on_Hf": 0.68}}, "Si_O_Si_bridges": 40, "oxygens_on_one_Si": 16, "O_O_bonds": 0}, "structure_from_the_learned_potentials": {"cell_angstrom": [10.5, 10.5, 29.0], "elements": "O O O O O O Si O Si Si Si O O O O O Si Si Si O O O O O O Si Si Si O O O Si O O O O Si O O O O Si O O O O Si Si O O Si Si O O Si O O O O O Si Si Si Si O O O Si O O O Si O O Hf O O Hf Hf Hf O O O Hf O O O O Hf O O O Hf O O Hf O O O O Hf O Hf O O Hf O O O O O O Hf Hf Hf O Hf Hf O O O Hf Hf O Hf O O O Hf O Hf O O O O O O O O Hf Hf O O Hf Ca O O Ba Ba O Ca Ca O O Ba Ba Ca O O O", "tags": "0100011001001011101011011001110111101000011011110111000011000001101010102222111211211221221221212221112212222111221111111222111212112121212222111111111111111111", "positions_angstrom": [[2.609, 7.785, 8.238], [7.732, 4.121, 16.772], [5.663, 5.964, 8.455], [4.306, 8.141, 6.29], [8.296, 1.01, 6.127], [5.196, 4.709, 12.383], [1.824, 3.445, 16.686], [8.242, 5.737, 7.45], [5.286, 4.387, 8.389], [9.172, 4.535, 11.468], [10.488, 8.053, 6.404], [6.395, 3.799, 7.38], [1.48, 1.114, 9.698], [2.153, 3.563, 5.67], [5.367, 3.829, 9.883], [0.921, 9.074, 9.901], [2.687, 2.076, 10.281], [8.825, 5.439, 5.964], [1.223, 7.66, 9.069], [3.838, 4.085, 7.727], [3.981, 1.537, 9.33], [2.949, 2.077, 11.841], [0.274, 1.742, 5.96], [7.598, 4.2, 11.159], [5.924, 2.283, 11.948], [6.728, 1.001, 6.457], [0.624, 3.317, 6.204], [7.112, 2.738, 16.045], [7.828, 7.075, 9.638], [8.914, 8.655, 11.569], [6.477, 1.127, 8.085], [5.251, 0.566, 9.063], [10.056, 4.139, 10.152], [4.942, 0.163, 13.085], [5.797, 0.073, 10.516], [6.797, 8.0, 7.474], [0.897, 4.384, 9.269], [1.538, 8.068, 5.886], [9.853, 0.628, 8.154], [2.889, 5.972, 6.215], [6.051, 10.086, 6.033], [4.245, 9.464, 14.02], [9.679, 0.432, 10.775], [4.785, 4.361, 5.31], [2.947, 8.769, 13.376], [2.186, 3.609, 9.851], [6.035, 0.672, 11.997], [0.216, 0.146, 9.555], [9.567, 6.902, 5.666], [9.22, 6.187, 11.653], [8.994, 10.205, 12.07], [8.091, 7.301, 11.216], [9.976, 4.324, 5.634], [4.895, 9.647, 8.354], [7.15, 6.618, 8.267], [6.222, 2.207, 5.473], [2.308, 4.6, 17.823], [1.212, 6.064, 9.55], [7.487, 4.775, 5.201], [0.604, 3.731, 7.758], [3.409, 4.463, 6.193], [5.507, 8.925, 7.036], [6.265, 3.812, 5.759], [6.04, 3.807, 11.366], [4.018, 7.538, 17.151], [0.049, 7.833, 8.056], [9.629, 3.984, 12.865], [2.859, 7.511, 6.654], [9.83, 10.373, 13.429], [9.984, 9.557, 6.055], [7.523, 0.269, 12.412], [9.77, 0.587, 6.547], [8.97, 3.504, 21.785], [1.978, 8.754, 21.792], [7.221, 10.168, 22.27], [3.721, 1.108, 23.799], [0.367, 1.94, 19.969], [5.478, 3.355, 19.628], [1.94, 3.238, 19.672], [5.472, 2.255, 23.373], [6.679, 7.37, 19.107], [9.02, 9.836, 17.885], [3.726, 8.8, 23.75], [0.216, 0.522, 18.29], [6.649, 6.828, 16.416], [1.974, 6.033, 21.982], [7.224, 6.359, 23.794], [8.958, 8.237, 14.892], [7.222, 4.918, 22.269], [1.973, 3.505, 21.788], [1.641, 7.083, 18.614], [5.476, 3.502, 21.786], [3.722, 10.167, 22.274], [9.167, 6.412, 18.077], [8.972, 8.752, 21.788], [0.448, 5.935, 17.394], [0.224, 6.359, 23.797], [5.471, 0.781, 21.985], [7.223, 1.11, 23.795], [1.585, 2.22, 17.749], [3.663, 6.096, 18.521], [3.846, 7.455, 19.93], [8.972, 2.256, 23.37], [3.724, 3.55, 23.744], [5.311, 4.878, 18.249], [1.975, 7.504, 23.374], [1.973, 0.782, 21.984], [0.222, 1.11, 23.797], [3.725, 6.357, 23.795], [3.819, 2.312, 19.302], [0.188, 4.493, 19.87], [3.582, 4.704, 20.188], [0.223, 10.169, 22.273], [3.723, 4.918, 22.269], [7.307, 0.535, 18.258], [7.173, 9.928, 20.073], [7.245, 5.725, 17.985], [5.642, 8.535, 16.325], [9.04, 1.823, 18.218], [2.09, 10.023, 18.122], [6.753, 7.173, 12.033], [5.474, 7.505, 23.37], [1.973, 2.255, 23.372], [0.222, 8.8, 23.748], [5.434, 8.785, 19.734], [3.727, 9.977, 20.236], [7.063, 2.098, 19.758], [8.973, 0.779, 21.982], [2.158, 8.792, 19.698], [5.471, 8.753, 21.786], [8.95, 10.025, 15.579], [7.07, 9.953, 16.316], [5.474, 6.03, 21.98], [7.454, 4.632, 19.921], [7.22, 8.801, 23.745], [6.178, 2.007, 17.248], [7.223, 3.552, 23.747], [5.401, 9.9, 18.077], [0.22, 3.552, 23.744], [0.223, 4.92, 22.27], [8.974, 7.505, 23.374], [8.974, 6.032, 21.983], [0.304, 9.684, 20.005], [9.03, 3.116, 19.735], [4.268, 2.825, 13.684], [5.359, 8.291, 14.306], [8.294, 1.702, 15.528], [4.404, 7.11, 11.661], [7.3, 5.664, 14.276], [0.428, 4.152, 16.271], [3.874, 1.02, 17.401], [2.114, 8.816, 16.257], [0.316, 0.079, 16.193], [3.999, 10.03, 15.539], [0.342, 7.677, 13.482], [0.192, 2.236, 14.206], [8.856, 8.26, 19.548], [2.771, 2.961, 15.506], [0.908, 6.991, 15.885], [6.165, 3.259, 14.843]]}, "structure_after_r2SCAN": {"cell_angstrom": [10.5, 10.5, 29.0], "elements": "O O O O O O Si O Si Si Si O O O O O Si Si Si O O O O O O Si Si Si O O O Si O O O O Si O O O O Si O O O O Si Si O O Si Si O O Si O O O O O Si Si Si Si O O O Si O O O Si O O Hf O O Hf Hf Hf O O O Hf O O O O Hf O O O Hf O O Hf O O O O Hf O Hf O O Hf O O O O O O Hf Hf Hf O Hf Hf O O O Hf Hf O Hf O O O Hf O Hf O O O O O O O O Hf Hf O O Hf Ca O O Ba Ba O Ca Ca O O Ba Ba Ca O O O", "tags": "0100011001001011101011011001110111101000011011110111000011000001101010102222111211211221221221212221112212222111221111111222111212112121212222111111111111111111", "positions_angstrom": [[2.609, 7.785, 8.238], [8.08, 3.782, 16.542], [5.663, 5.964, 8.455], [4.306, 8.141, 6.29], [8.296, 1.01, 6.127], [5.348, 4.496, 12.432], [2.148, 3.045, 16.515], [8.242, 5.737, 7.45], [5.286, 4.387, 8.389], [9.285, 4.404, 11.418], [10.488, 8.053, 6.404], [6.395, 3.799, 7.38], [1.514, 1.103, 9.646], [2.153, 3.563, 5.67], [5.413, 3.831, 9.88], [0.952, 9.064, 9.884], [2.718, 2.032, 10.284], [8.825, 5.439, 5.964], [1.229, 7.64, 9.067], [3.838, 4.085, 7.727], [4.051, 1.494, 9.406], [2.91, 2.012, 11.854], [0.274, 1.742, 5.96], [7.708, 4.075, 11.117], [6.066, 2.123, 11.798], [6.728, 1.001, 6.457], [0.624, 3.317, 6.204], [7.444, 2.383, 15.877], [7.846, 7.053, 9.621], [9.033, 8.53, 11.474], [6.477, 1.127, 8.085], [5.305, 0.524, 9.085], [10.151, 3.982, 10.12], [5.062, 0.053, 12.997], [5.952, -0.062, 10.455], [6.797, 8.0, 7.474], [0.964, 4.343, 9.257], [1.538, 8.068, 5.886], [9.853, 0.628, 8.154], [2.889, 5.972, 6.215], [6.051, 10.086, 6.033], [4.452, 9.307, 13.934], [9.715, 0.392, 10.745], [4.785, 4.361, 5.31], [3.126, 8.614, 13.333], [2.267, 3.579, 9.834], [6.199, 0.523, 11.934], [0.25, 0.13, 9.527], [9.567, 6.902, 5.666], [9.373, 6.056, 11.516], [9.12, 10.056, 12.013], [8.21, 7.168, 11.187], [9.976, 4.324, 5.634], [4.895, 9.647, 8.354], [7.15, 6.618, 8.267], [6.222, 2.207, 5.473], [2.712, 4.206, 17.585], [1.223, 6.03, 9.521], [7.487, 4.775, 5.201], [0.604, 3.731, 7.758], [3.409, 4.463, 6.193], [5.507, 8.925, 7.036], [6.265, 3.812, 5.759], [6.156, 3.678, 11.323], [4.408, 7.14, 16.88], [0.049, 7.833, 8.056], [9.758, 3.88, 12.823], [2.859, 7.511, 6.654], [10.053, 10.177, 13.302], [9.984, 9.557, 6.055], [7.652, 0.089, 12.421], [9.77, 0.587, 6.547], [9.41, 3.099, 21.561], [2.417, 8.35, 21.568], [7.66, 9.764, 22.046], [4.16, 0.704, 23.575], [0.789, 1.556, 19.753], [5.933, 2.973, 19.396], [2.383, 2.857, 19.477], [5.912, 1.851, 23.149], [7.119, 6.956, 18.964], [9.412, 9.469, 17.676], [4.166, 8.395, 23.526], [0.623, 0.13, 18.093], [7.046, 6.536, 16.233], [2.414, 5.628, 21.758], [7.663, 5.955, 23.57], [9.273, 7.968, 14.664], [7.662, 4.514, 22.045], [2.413, 3.1, 21.564], [2.049, 6.693, 18.376], [5.915, 3.097, 21.562], [4.162, 9.763, 22.05], [9.573, 6.04, 17.872], [9.412, 8.348, 21.564], [0.835, 5.548, 17.185], [0.664, 5.954, 23.573], [5.911, 0.376, 21.761], [7.663, 0.705, 23.571], [2.044, 1.801, 17.566], [4.071, 5.703, 18.268], [4.275, 7.058, 19.67], [9.411, 1.852, 23.146], [4.164, 3.146, 23.52], [5.726, 4.511, 18.021], [2.414, 7.099, 23.15], [2.413, 0.378, 21.76], [0.662, 0.706, 23.573], [4.164, 5.953, 23.571], [4.256, 1.933, 19.164], [0.633, 4.114, 19.642], [4.0, 4.332, 19.953], [0.662, 9.765, 22.049], [4.163, 4.514, 22.045], [7.719, 0.167, 18.084], [7.597, 9.535, 19.857], [7.647, 5.379, 17.782], [6.016, 8.218, 16.106], [9.458, 1.442, 18.0], [2.477, 9.606, 17.913], [6.935, 6.933, 12.061], [5.913, 7.1, 23.146], [2.412, 1.851, 23.148], [0.662, 8.396, 23.524], [5.864, 8.373, 19.534], [4.15, 9.575, 20.0], [7.51, 1.704, 19.585], [9.412, 0.375, 21.758], [2.578, 8.382, 19.482], [5.911, 8.348, 21.562], [9.307, 9.75, 15.396], [7.433, 9.64, 16.114], [5.913, 5.626, 21.756], [7.875, 4.236, 19.681], [7.66, 8.397, 23.521], [6.562, 1.671, 17.132], [7.662, 3.148, 23.523], [5.815, 9.473, 17.872], [0.66, 3.147, 23.52], [0.662, 4.515, 22.046], [9.413, 7.1, 23.15], [9.413, 5.627, 21.759], [0.724, 9.29, 19.792], [9.475, 2.734, 19.519], [4.503, 2.555, 13.625], [5.57, 8.119, 14.093], [8.629, 1.374, 15.342], [4.576, 6.87, 11.81], [7.608, 5.255, 14.15], [0.711, 3.712, 16.187], [4.237, 0.577, 17.366], [2.448, 8.426, 16.04], [0.707, -0.272, 15.991], [4.28, 9.802, 15.459], [0.591, 7.432, 13.27], [0.536, 2.025, 13.94], [9.286, 7.883, 19.338], [2.994, 2.644, 15.24], [1.262, 6.565, 15.633], [6.447, 2.866, 14.702]]}, "run_times": ["melt and quench of 2 cells with the learned potential PET-MAD, 64 runs (160 atoms): 1,966 to 6,242 s each on 4 vCPUs (AMD EPYC, Intel Xeon).", "r²SCAN relaxation, 128 runs (160 atoms): 118 to 1,112 s each on 16 vCPUs (AMD EPYC, Intel Xeon).", "HSE06 single point, 4 runs (160 atoms): 519 to 1,405 s each on 16 vCPUs (AMD EPYC, Intel Xeon)."]}